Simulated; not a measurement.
{"property": "hyperfine couplings of a paramagnetic defect, as ESR and ENDOR would see them", "host": "4H-SiC", "formula": "SiC", "defect": "Mg on a site of Si next to an interstitial F", "symbol": "Mg_Si–F_i", "charge": 1, "spin_S": "1", "lies_on": "the quasi-cubic site of Si", "method": "Every coupling is calculated by DFT, and not measured, in the plane-wave PAW program VASP 6.6.1 (a patched build), with the tensors as in Szász, Hornos, Marsman and Gali (Phys. Rev. B 88, 075202). Each is under its method's name: the screened hybrid HSE06; DD-PBE0, an unscreened hybrid with a share of 1/ε∞ = 0.151 of exact exchange (with ε∞ from r²SCAN in our DFT code); the meta-GGA r²SCAN; or the GGA PBEsol. With less exact exchange a trapped carrier tends to spread further. The cell has 160 sites, on r²SCAN's lattice from our DFT code, with the Γ point alone, a cutoff of 405 eV and the PAW files C, F, Mg_pv and Si_GW. The starting structure and the spin came from an earlier search over sites, shapes and spins, in r²SCAN and HSE06 in our DFT code. HSE06 relaxed it at that spin, aiming at forces under 0.05 eV/Å. Each method was then made self-consistent at that one structure and spin, from HSE06's orbitals. To show the one k-point's error, which is probably smaller in the hybrids, PBEsol was also run on a 2×2×2 Monkhorst–Pack mesh. The contact term includes VASP's perturbative term for the core's polarisation at C and F, which VASP finds with a GGA's potential in every method. It leaves out the frozen core's polarisation at Mg and Si. The calculation is scalar-relativistic, with no spin–orbit coupling, and so has no g shift and no orbital term. It has no vibrations either. Nuclear spins, moments and abundances are from EasySpin's table, after Stone (IAEA INDC(NDS)-0658 and 0650).", "lab_check": "For nuclei other than transition-metal guests' own, the method passed its check against 73 measured couplings of 45 centres: HSE06's median error in a coupling's size was 7%, with 65 within 30%. DD-PBE0's was 7%, r²SCAN's 10% and PBEsol's 19%. HSE06's median error in 16 measured quadrupole couplings' sizes was 8%, and 58 of 71 centres had the point group of their source's model. Signs weren't checked, and many of the measured values were read from abstracts or from others' tables. Another 8 measured centres have no finished calculation.", "known_error": "In tests in HSE06 on a few centres, the largest coupling of the atom with the most spin changed by up to 7% in a cell twice as large (5 centres, in SiC, AlN, Si₃N₄ and HfO₂), by up to 3% with a higher cutoff and finer grids (9 centres), and by under 1% when relaxed further (10). In the first two of those tests, weaker couplings changed by up to 11% and 6%. All of those were at the Γ point. For five more centres in smaller cells of InGaZnO₄, In₂O₃ and ZnO, three of them at a mean-value point, the higher cutoff and finer grids changed none by over 4%. In narrower gaps the spin reaches further, and the errors are larger: for Se⁺ in Si, in PBEsol, 512 sites on a mesh changed the nearest Si's coupling by about 20%, and a weaker one by over a factor of two. Each PAW file was tested on a few small radicals or free ions, against all-electron X2C in PySCF in the same functional, with the coupling's operator by our own code. Each isotope below has VASP's error in a for the worst test with s-like spin, and for the worst with pure p or d spin, whose a comes from polarisation alone, where there was such a test. Those errors are percentages of the all-electron HSE06 value, and a positive one lies on the side away from zero. With p or d spin, much of r²SCAN's and PBEsol's difference from HSE06 in a is this error in the core's treatment, so b and the atoms' spins compare the functionals more fairly. The field gradients weren't tested in that way. Quadrupole couplings of B, Zn, Ga, Ge and In may be somewhat off. Searching 61 defects again, with three times the random moves, found a lower state at 7 of their 183 stable charges (4%).", "definitions": "Couplings are for H = S·A·I, with the state's whole spin S, and include the sign of the isotope's magnetic moment. The isotropic part a is the contact term. The axial part b is half of the dipolar principal value of largest size, so an axial tensor has a + 2b along its axis and a − b across it. At g = 2, 28.0 MHz splits a line by 1 mT. Vzz is the electric field gradient's principal value of largest size, and η is |Vxx − Vyy|/|Vzz|. In the methods other than HSE06, b and Vzz are from the principal values whose axes lie nearest to HSE06's. An atom's spin is the net spin, in electrons, of all the space that is nearer to it than to any other atom, so a vacancy's is shared among its neighbours. The parts by angular momentum are those within its PAW sphere, which misses much of a diffuse orbital and can take in some of a neighbour's. Places are in Å from the defect's middle. They and the axes are in the Cartesian frame of the primitive cell below. A small v is a vacancy.", "notes": ["Another state, with Sz = 0, was relaxed too, and in HSE06 lies 0.03 eV above this one. That one has opposed spins, and so is a mixture of spin states, whose own energies usually lie further apart."], "structure_in_HSE06": {"in_words": "One Mg lies 0.88 Å from a 4-fold site of Si, with 1 F at 1.78 Å, 4 C at 2.03 to 2.23 Å and 3 Si at 2.55 to 2.58 Å. One F lies 0.94 Å from a 4-fold site of Si, with 1 C at 1.45 Å and 1 Mg at 1.78 Å. Those two atoms are 1.78 Å apart.", "atoms_as_element_x_y_z_spin": ["Mg -0.02 -0.19 -0.87 0.09", "F 0.02 0.19 0.87 0.04", "C -0.01 -0.15 2.27 0.00", "C -0.01 -2.22 -0.74 0.21", "C -1.84 0.87 -0.77 0.56", "C 1.82 0.88 -0.77 0.56", "C -0.02 -0.18 -3.10 0.06", "Si -0.01 1.68 2.69 0.00", "Si -0.02 -2.08 -2.58 0.00", "Si -1.65 0.76 -2.63 0.01", "Si 1.61 0.76 -2.63 0.01"]}, "spin_on_all_atoms_by_element": {"HSE06": {"C": 1.81, "F": 0.04, "Mg": 0.09, "Si": 0.06}, "DD-PBE0": {"C": 1.79, "F": 0.04, "Mg": 0.09, "Si": 0.08}, "r²SCAN": {"C": 1.82, "F": 0.04, "Mg": 0.09, "Si": 0.05}, "PBEsol": {"C": 1.74, "F": 0.04, "Mg": 0.08, "Si": 0.14}, "PBEsol on the mesh": {"C": 1.74, "F": 0.04, "Mg": 0.08, "Si": 0.14}}, "isotopes": {"¹⁹F": {"I": "1/2", "γ/2π_MHz/T": 40.078, "natural_abundance_percent": 100.0, "tests_on_radicals": {"with s-like spin": {"all_electron_a_in_HSE06_MHz": 999, "VASP's_error_percent": {"HSE06": -1, "r²SCAN": 7, "PBEsol": 0}}, "with pure p spin": {"all_electron_a_in_HSE06_MHz": 153, "VASP's_error_percent": {"HSE06": 32, "r²SCAN": 205, "PBEsol": 59}}, "VASP's_error_in_b_in_HSE06_percent": 1}}, "²⁵Mg": {"I": "5/2", "γ/2π_MHz/T": -2.608, "Q_barn": 0.199, "natural_abundance_percent": 10.0, "tests_on_radicals": {"with s-like spin": {"all_electron_a_in_HSE06_MHz": -177, "VASP's_error_percent": {"HSE06": 0, "r²SCAN": -6, "PBEsol": 0}}, "VASP's_error_in_b_in_HSE06_percent": 1}}, "¹³C": {"I": "1/2", "γ/2π_MHz/T": 10.708, "natural_abundance_percent": 1.07, "tests_on_radicals": {"with s-like spin": {"all_electron_a_in_HSE06_MHz": 288, "VASP's_error_percent": {"HSE06": 1, "r²SCAN": 9, "PBEsol": 5}}, "with pure p spin": {"all_electron_a_in_HSE06_MHz": 83.2, "VASP's_error_percent": {"HSE06": 5, "r²SCAN": 40, "PBEsol": 19}}, "VASP's_error_in_b_in_HSE06_percent": 3}}, "²⁹Si": {"I": "1/2", "γ/2π_MHz/T": -8.465, "natural_abundance_percent": 4.6832, "tests_on_radicals": {"with s-like spin": {"all_electron_a_in_HSE06_MHz": -416, "VASP's_error_percent": {"HSE06": 1, "r²SCAN": -5, "PBEsol": 2}}, "with pure p spin": {"all_electron_a_in_HSE06_MHz": -145, "VASP's_error_percent": {"HSE06": 3, "r²SCAN": -15, "PBEsol": 8}}, "VASP's_error_in_b_in_HSE06_percent": -1}}}, "about_the_shells": "No symmetry was imposed on the runs. The approximate point group has those of the crystal's operations that keep the nearby atoms within 0.07 Å (0.2 Å in a flexible network, if its bonds match), and the main spins and their couplings within 15%, in HSE06 or on a mesh if one was run. Spins and tensors are averaged over it, since the supercell and its k-point often have less symmetry than the defect. Where they split like nuclei by more than that, the group found is too low. A shell is the nuclei of one element that lie about as far from the defect's middle and whose principal values match within about 5% of the largest, by symmetry or by chance. Its values are their mean, and its place, neighbours and axis are those of one of them. Only the defect's own atoms, those with the most spin and the most strongly coupled are given, and none that lies nearly as close to the defect's image in the next cell. The values are for one frozen structure, whose spin can be gathered on fewer atoms than ESR finds. A real centre that hops or tunnels between like distortions shows their average, and one on another of the host's sites may differ.", "approximate_point_group": "Cs", "shells": [{"nucleus": "¹⁹F", "count": 1, "role": "the defect's own", "place_Å": "0.02 0.19 0.87", "from_the_nearest_atom_with_the_most_spin_Å": 2.53, "neighbours": "1 C at 1.45 Å and 1 Mg at 1.78 Å", "spin_on_each_atom": {"HSE06": 0.038, "DD-PBE0": 0.038, "r²SCAN": 0.039, "PBEsol": 0.038, "PBEsol on the mesh": 0.041}, "spin_in_its_sphere_in_HSE06": {"s": 0.001, "p": 0.027}, "isotropic_a_MHz": {"HSE06": 40.6, "DD-PBE0": 28.4, "r²SCAN": 49.8, "PBEsol": 19.3, "PBEsol on the mesh": 25.3}, "core's_part_of_a_in_HSE06_MHz": -21.8, "axial_b_MHz": {"HSE06": 19.8, "DD-PBE0": 20.7, "r²SCAN": 21.2, "PBEsol": 21.7, "PBEsol on the mesh": 22.7}, "principal_values_in_HSE06_MHz": [80.3, 31.1, 10.6], "axis_of_b_in_HSE06": "1.00 0.00 0.00"}, {"nucleus": "²⁵Mg", "count": 1, "role": "the defect's own", "place_Å": "-0.02 -0.19 -0.87", "from_the_nearest_atom_with_the_most_spin_Å": 2.12, "neighbours": "1 F at 1.78 Å, 4 C at 2.03 to 2.23 Å and 3 Si at 2.55 to 2.58 Å", "spin_on_each_atom": {"HSE06": 0.09, "DD-PBE0": 0.087, "r²SCAN": 0.086, "PBEsol": 0.08, "PBEsol on the mesh": 0.083}, "spin_in_its_sphere_in_HSE06": {"s": -0.003, "p": 0.035, "d": 0.012}, "isotropic_a_MHz": {"HSE06": 4.31, "DD-PBE0": 4.41, "r²SCAN": 2.99, "PBEsol": 2.22, "PBEsol on the mesh": 1.47}, "axial_b_MHz": {"HSE06": 1.71, "DD-PBE0": 1.67, "r²SCAN": 1.66, "PBEsol": 1.47, "PBEsol on the mesh": 1.49}, "principal_values_in_HSE06_MHz": [7.74, 2.79, 2.4], "axis_of_b_in_HSE06": "0.00 -0.02 1.00", "quadrupole_coupling_eQVzz/h_MHz": {"HSE06": 5.94, "DD-PBE0": 5.14, "r²SCAN": 5.43, "PBEsol": 3.63, "PBEsol on the mesh": 3.6}, "η_in_HSE06": 0.43}, {"nucleus": "¹³C", "count": 2, "role": "the one with the most spin in HSE06", "place_Å": "-1.84 0.87 -0.77", "neighbours": "3 Si at 1.85 to 1.87 Å and 1 Mg at 2.12 Å", "spin_on_each_atom": {"HSE06": 0.556, "DD-PBE0": 0.513, "r²SCAN": 0.53, "PBEsol": 0.423, "PBEsol on the mesh": 0.434}, "spin_in_its_sphere_in_HSE06": {"s": 0.018, "p": 0.3}, "isotropic_a_MHz": {"HSE06": 25.7, "DD-PBE0": 21.4, "r²SCAN": 43.5, "PBEsol": 16.1, "PBEsol on the mesh": 16.3}, "core's_part_of_a_in_HSE06_MHz": -30.7, "axial_b_MHz": {"HSE06": 26.5, "DD-PBE0": 24.6, "r²SCAN": 26.1, "PBEsol": 19.8, "PBEsol on the mesh": 20.4}, "principal_values_in_HSE06_MHz": [78.6, -0.95, -0.58], "axis_of_b_in_HSE06": "0.80 -0.50 0.34"}, {"nucleus": "¹³C", "count": 1, "place_Å": "-0.01 -2.22 -0.74", "from_the_nearest_atom_with_the_most_spin_Å": 3.59, "neighbours": "3 Si at 1.83 to 1.85 Å and 1 Mg at 2.03 Å", "spin_on_each_atom": {"HSE06": 0.21, "DD-PBE0": 0.23, "r²SCAN": 0.22, "PBEsol": 0.237, "PBEsol on the mesh": 0.236}, "spin_in_its_sphere_in_HSE06": {"s": 0.007, "p": 0.119}, "isotropic_a_MHz": {"HSE06": 10.2, "DD-PBE0": 9.1, "r²SCAN": 15.3, "PBEsol": 7.61, "PBEsol on the mesh": 8.34}, "core's_part_of_a_in_HSE06_MHz": -12.3, "axial_b_MHz": {"HSE06": 10.3, "DD-PBE0": 11.3, "r²SCAN": 10.9, "PBEsol": 11.2, "PBEsol on the mesh": 11.2}, "principal_values_in_HSE06_MHz": [30.8, -0.56, 0.33], "axis_of_b_in_HSE06": "0.00 0.96 0.27"}, {"nucleus": "²⁹Si", "count": 2, "place_Å": "-1.56 2.52 0.02", "from_the_nearest_atom_with_the_most_spin_Å": 1.85, "neighbours": "4 C at 1.85 to 1.89 Å", "spin_on_each_atom": {"HSE06": 0.0, "DD-PBE0": 0.002, "r²SCAN": -0.002, "PBEsol": 0.006, "PBEsol on the mesh": 0.006}, "spin_in_its_sphere_in_HSE06": {"s": -0.003, "p": -0.007, "d": 0.008}, "isotropic_a_MHz": {"HSE06": 14.5, "DD-PBE0": 12.5, "r²SCAN": 13.0, "PBEsol": 9.0, "PBEsol on the mesh": 8.92}, "axial_b_MHz": {"HSE06": -0.22, "DD-PBE0": -0.26, "r²SCAN": -0.28, "PBEsol": -0.33, "PBEsol on the mesh": -0.25}, "principal_values_in_HSE06_MHz": [14.8, 14.5, 14.0], "axis_of_b_in_HSE06": "0.64 -0.60 -0.48"}, {"nucleus": "²⁹Si", "count": 2, "place_Å": "-1.65 0.76 -2.63", "from_the_nearest_atom_with_the_most_spin_Å": 1.87, "neighbours": "4 C at 1.85 to 1.95 Å and 1 Mg at 2.58 Å", "spin_on_each_atom": {"HSE06": 0.009, "DD-PBE0": 0.01, "r²SCAN": 0.006, "PBEsol": 0.013, "PBEsol on the mesh": 0.014}, "spin_in_its_sphere_in_HSE06": {"s": -0.003, "p": -0.006, "d": 0.013}, "isotropic_a_MHz": {"HSE06": 13.8, "DD-PBE0": 12.2, "r²SCAN": 12.8, "PBEsol": 8.56, "PBEsol on the mesh": 8.88}, "axial_b_MHz": {"HSE06": -0.59, "DD-PBE0": -0.54, "r²SCAN": -0.55, "PBEsol": -0.39, "PBEsol on the mesh": -0.48}, "principal_values_in_HSE06_MHz": [14.7, 14.1, 12.6], "axis_of_b_in_HSE06": "-0.18 0.12 0.98"}, {"nucleus": "²⁹Si", "count": 2, "place_Å": "-3.14 -0.19 0.00", "from_the_nearest_atom_with_the_most_spin_Å": 1.85, "neighbours": "4 C at 1.85 to 1.89 Å", "spin_on_each_atom": {"HSE06": 0.0, "DD-PBE0": 0.002, "r²SCAN": -0.002, "PBEsol": 0.006, "PBEsol on the mesh": 0.005}, "spin_in_its_sphere_in_HSE06": {"s": -0.003, "p": -0.008, "d": 0.009}, "isotropic_a_MHz": {"HSE06": 13.9, "DD-PBE0": 12.2, "r²SCAN": 12.9, "PBEsol": 9.03, "PBEsol on the mesh": 9.15}, "axial_b_MHz": {"HSE06": -0.17, "DD-PBE0": -0.12, "r²SCAN": -0.19, "PBEsol": 0.1, "PBEsol on the mesh": 0.1}, "principal_values_in_HSE06_MHz": [14.2, 14.1, 13.6], "axis_of_b_in_HSE06": "-0.26 0.54 0.80"}, {"nucleus": "¹³C", "count": 2, "place_Å": "-3.10 3.39 -0.62", "from_the_nearest_atom_with_the_most_spin_Å": 2.82, "neighbours": "4 Si at 1.88 to 1.90 Å", "spin_on_each_atom": {"HSE06": 0.059, "DD-PBE0": 0.06, "r²SCAN": 0.06, "PBEsol": 0.064, "PBEsol on the mesh": 0.055}, "spin_in_its_sphere_in_HSE06": {"s": 0.003, "p": 0.035}, "isotropic_a_MHz": {"HSE06": 6.67, "DD-PBE0": 5.87, "r²SCAN": 8.39, "PBEsol": 4.77, "PBEsol on the mesh": 5.7}, "core's_part_of_a_in_HSE06_MHz": -3.64, "axial_b_MHz": {"HSE06": 3.42, "DD-PBE0": 3.49, "r²SCAN": 3.55, "PBEsol": 3.51, "PBEsol on the mesh": 2.97}, "principal_values_in_HSE06_MHz": [13.5, 3.29, 3.21], "axis_of_b_in_HSE06": "-0.59 0.80 0.00"}], "zero_field_splitting": {"about": "It's for H = D(Sz² − S(S+1)/3) + E(Sx² − Sy²), and has only the electrons' magnetic dipole interaction, in one spin-polarised determinant. That leaves out spin–orbit coupling, which matters beside heavier atoms, or where two spins share one atom or a diatomic. It isn't corrected for spin contamination, which can change it by tens of per cent. A D or an E under about 150 MHz can be wholly the supercell's, and where E is near D/3, D's sign means little. Unless symmetry makes it zero, a small E beside a large D is rough, and is given only as a bound. It missed its check against 8 measured centres in diamond, SiC and h-BN: HSE06's median error in D's size was 42%, with 6 too large, and PBEsol's was 23%.", "D_MHz": {"HSE06": -1661, "DD-PBE0": 1394, "r²SCAN": -1576, "PBEsol": 1212}, "axis_in_HSE06": "1.00 0.00 0.00"}, "agreement_between_methods": {"about": "Each is against HSE06. The overlap is 1 − Σ|s − s′|/Σ(|s| + |s′|) over all atoms, and is 1 where their spins are the same. The counts and the mean are over the shells above that have a principal value of 5 MHz or more in HSE06, and the mean is of the changes' sizes, in the principal value whose axis lies nearest to that of HSE06's largest.", "DD-PBE0": {"overlap_of_the_atoms'_spins": 0.96, "shells_with_the_same_sign_of_a": "8 of 8", "same_strongest_shell": false, "mean_change_in_the_largest_principal_value_percent": 9}, "r²SCAN": {"overlap_of_the_atoms'_spins": 0.97, "shells_with_the_same_sign_of_a": "8 of 8", "same_strongest_shell": false, "mean_change_in_the_largest_principal_value_percent": 14}, "PBEsol": {"overlap_of_the_atoms'_spins": 0.86, "shells_with_the_same_sign_of_a": "8 of 8", "same_strongest_shell": true, "mean_change_in_the_largest_principal_value_percent": 27}}, "host_crystal": {"space_group": "P6_3mc", "primitive_cell_Å": ["3.0779 0.0000 0.0000", "-1.5390 2.6655 0.0000", "0.0000 0.0000 10.0772"], "supercell_matrix": [[0, 4, 0], [2, -1, -1], [-5, -2, 0]], "nearest_image_Å": 12.3}, "run_times": ["a rough start in PBEsol or PBEsol+U, an HSE06 relaxation, and the couplings in HSE06 and then in the three other methods, and in PBEsol on a mesh, in VASP (161 atoms): 4,927 s on 16 vCPUs (AMD EPYC).", "a rough start in PBEsol or PBEsol+U and an HSE06 relaxation of the other state, in VASP (161 atoms): 2,194 s on 16 vCPUs (Intel Xeon)."]}